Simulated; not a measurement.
{"formula": "LaCeOs2P2O2", "space_group": "P4mm", "property": "Mössbauer parameters", "of": {"nucleus": "189Os"}, "method": {"name": "r²SCAN", "program": "dft", "known_error": "These runs use the DFT code's usual PAW data, as the ground state did."}, "notes": ["The parameters are for atoms at rest. Velocities are for the γ ray of 36.2 keV. The coupling is eQVzz, for the ground level's tabulated quadrupole moment Q of +860 mb (Stone, IAEA, INDC(NDS)-0833, 2021).", "The hyperfine field rests on the calculated magnetic order, leaves out its orbital and dipolar parts, which can be as large, and isn't given as a value. It has hardly been tested at this nucleus, and may be several times off.", "The isomer shift is against a source of ¹⁸⁹Ir, from the density at the nucleus by a straight line that is fitted to the measured shifts of 5 sites. So few sites, none of them in an alloy, make the known error itself unsure, and three of them are complex ions, which we calculated in salts of our own choice. We haven't compared this nucleus's calculated couplings with measured ones.", "Spin–orbit coupling is left out, which can move the gradients at and beside Ce and Os. In our tests it moved some heavy elements' by next to nothing, and Bi's in Bi₂Se₃ by over half.", "The gradients are those of the magnetic state, whose order, uneven filling of the orbitals or slight distortion can give a site a gradient or an asymmetry that the structure's symmetry forbids.", "A range runs over a site's atoms, which the magnetic state makes differ.", "The remaining notes are on the crystal's structure and ground state.", "r²SCAN leaves the 4f electron of trivalent Ce at the Fermi level, which can make an insulator a metal. A partly filled 4f shell has several states in r²SCAN, and a calculation can end in one that is up to 0.1 eV per atom above the lowest.", "r²SCAN can give a metal moments that are too large, or that the real one lacks, and can choose the wrong order."], "caution": "The crystal's structure or ground state is in some doubt; see the notes after the results.", "structure": {"cell": {"a": 4.048, "c": 8.276}, "sites": [["La", "1a", 0, 0, 0], ["Ce", "1b", 0.5, 0.5, 0.2937], ["Os", "2c", 0.5, 0, 0.6432], ["P", "1a", 0, 0, 0.5031], ["P", "1b", 0.5, 0.5, 0.7849], ["O", "2c", 0.5, 0, 0.1542]], "relaxed_in": "r²SCAN", "starting_structure": "a calculated one from the Open Quantum Materials Database"}, "values": {"sites": {"Os": {"isomer_shift_mm_per_s": 0.51, "quadrupole_coupling_mm_per_s": {"from": 16.54, "to": 17.09}, "Vzz_1e21_V_per_m2": {"from": 23.2, "to": 24.0}, "asymmetry": {"from": 0.01, "to": 0.05}, "Vzz_axis": "along c", "contact_hyperfine_field_T": null}}}, "ground_state": {"method": "r²SCAN", "program": "dft", "energy_above_hull_meV_per_atom": null, "magnetic_order": "antiferromagnetic", "kind_of_order_is_decided_in_this_method": false}, "notes_on_the_results": {"notes": ["At Os the calculation gives a contact hyperfine field of size 0.0 to 2.0 T.", "By Löwdin's projections in the DFT code, Os's d orbitals hold 7.27 electrons, and dxy + dx²−y² − (dxz + dyz)/2 − dz² is −0.28, with z along the axis of Vzz. These counts move charge from anions to cations, so they compare only between sites with like neighbours, and to about 0.03 electron. A positive imbalance makes Vzz more positive, but uneven p orbitals, which aren't counted, often outweigh it.", "The remaining notes are on the crystal's structure and ground state.", "The magnetic order is undecided, since the lowest states are too close to rank with confidence.", "We don't give the energy above the hull, which is in doubt."]}, "run_times": {"this_property": ["r²SCAN single point with electric field gradients, 3 runs (16 atoms, 720 k-points, spin-polarised): 2.6 to 4.7 min each on 16 vCPUs (Intel Xeon), summing to 10 min.", "r²SCAN search for the lowest filling of the orbitals with electric field gradients (16 atoms, 720 k-points, spin-polarised): 24 min on 16 vCPUs (Intel Xeon).", "r²SCAN single point with electric field gradients on a coarser k-mesh as a check, 3 runs (16 atoms, 350 k-points, spin-polarised): 4.0 to 9.3 min each on 4 vCPUs (Intel Xeon), summing to 18 min.", "r²SCAN search for the lowest filling of the orbitals with electric field gradients on a coarser k-mesh as a check (16 atoms, 350 k-points, spin-polarised): 44 min on 4 vCPUs (Intel Xeon).", "r²SCAN single point (16 atoms, 350 k-points, spin-polarised): 2.0 min on 16 vCPUs (Intel Xeon).", "Together these used 14 vCPU-hours."]}}